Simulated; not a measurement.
{"formula": "Sc2IrAuGa4", "space_group": "Amm2", "property": "relaxed structure and formation energy", "method": {"name": "r²SCAN", "program": "dft", "known_error": "On alloys and other crystals with few anions or none in our tests, it missed measured formation enthalpies by 0.05 eV per atom and volumes by 1.5% on average. Its competing phases and elements may have used any of our builds. Put on one zero, their energies agreed within 0.13 meV per atom in nine of ten, but about one magnetic run in fifty ended in another state."}, "notes": ["A learned potential took the relaxation's first steps, and DFT finished it. No distortion of lower symmetry was looked for, except any that an order of spins or orbitals brings, so the crystal may be unstable against one.", "The values with spin–orbit coupling rest on a further run, with no atom moved. All the others leave it out.", "The hull is built from a list of measured and predicted phases of these elements, in the same method. Most of those were relaxed by a learned potential and then loosely by DFT, which in a few left the potential's cell as it was.", "In our tests the cohesive energies of 22 transition metals missed by 0.4 eV per atom on average, and a compound carries its elements' errors in proportion.", "The states at the Fermi level are averaged over about 0.1 eV.", "A label such as Sc1 counts that element's sites, in the structure's order.", "The formation energy is relative to hcp Sc (ferromagnetic in r²SCAN, unlike the real metal; the moments lower that metal by about 40 meV per Sc atom), fcc Ir, fcc Au and α-Ga.", "Our list of phases has no other structure of this formula, so none was compared."], "values": {"formation_energy_eV_per_atom": -0.733, "energy_above_hull_meV_per_atom": 20, "cohesive_energy_eV_per_atom": 4.48, "band_gap_eV": 0.0, "states_at_fermi_level_per_eV_per_atom": 0.36, "unenhanced_sommerfeld_coefficient_mJ_per_K2_per_mol_of_atoms": 0.84, "density_g_per_cm3": 9.21, "volume_Å3_per_atom": 17.08, "magnetic_order": "none", "formation_energy_with_spin_orbit_eV_per_atom": -0.741, "band_gap_with_spin_orbit_eV": 0.0, "states_at_fermi_level_with_spin_orbit_per_eV_per_atom": 0.36, "dimensions_of_bonding": 3, "is_polar": true, "nearest_neighbours_Å": {"Ir–Ga": 2.54, "Ga–Ga": 2.58, "Au–Ga": 2.6, "Sc–Ir": 2.8, "Sc–Au": 2.83}, "neighbours": {"Sc1": "3 Ir (1 at 2.80 and 2 at 2.98 Å), 10 Ga (4 at 2.90, 2 at 3.13 and 4 at 3.22 Å), 2 Au at 3.50 Å and 2 Sc at 3.68 Å", "Sc2": "3 Au (1 at 2.83 and 2 at 2.96 Å), 10 Ga (4 at 2.94, 2 at 3.11 and 4 at 3.28 Å), 2 Ir at 3.49 Å and 2 Sc at 3.68 Å", "Ir": "6 Ga (2 at 2.54 and 4 at 2.59 Å) and 3 Sc (1 at 2.80 and 2 at 2.98 Å)", "Au": "6 Ga (2 at 2.60 and 4 at 2.62 Å) and 3 Sc (1 at 2.83 and 2 at 2.96 Å)", "Ga1": "2 Ga at 2.58 and 2.59 Å, 2 Ir at 2.59 Å, 1 Au at 2.60 Å and 5 Sc (2 at 2.94, 1 at 3.13 and 2 at 3.22 Å)", "Ga2": "1 Ir at 2.54 Å, 2 Ga at 2.59 and 2.72 Å, 2 Au at 2.62 Å and 5 Sc (2 at 2.90, 1 at 3.11 and 2 at 3.28 Å) [2 more Ga at 3.26 Å]"}, "lowest_mixture_of_other_formulas": [{"formula": "Sc2Ir3Ga9", "space_group": "Cmcm", "share_of_atoms": 0.438, "formation_energy_eV_per_atom": -0.663, "structure_is_by_analogy": true}, {"formula": "ScAuGa", "space_group": "Imm2", "share_of_atoms": 0.375, "formation_energy_eV_per_atom": -0.805, "structure_is_by_analogy": true}, {"formula": "Sc3IrGa5", "space_group": "P-62m", "share_of_atoms": 0.125, "formation_energy_eV_per_atom": -0.812, "structure_is_by_analogy": true}, {"formula": "Sc6Ir5Ga7", "space_group": "P6_3/mcm", "share_of_atoms": 0.062, "formation_energy_eV_per_atom": -0.943, "structure_is_from": "OQMD"}], "energy_above_that_mixture_meV_per_atom": 20}, "structure": {"cell": {"a": 6.588, "b": 4.231, "c": 9.805}, "sites": [["Sc", "2a", 0, 0, 0], ["Sc", "2b", 0.5, 0, 0.1678], ["Ir", "2a", 0, 0, 0.2858], ["Au", "2b", 0.5, 0, 0.8789], ["Ga", "4c", 0.1958, 0, 0.7093], ["Ga", "4c", 0.2936, 0, 0.4536]], "relaxed_in": "r²SCAN", "before_relaxation": {"source": "a calculated one from the Open Quantum Materials Database", "space_group": "Amm2", "cell": {"a": 6.667, "b": 4.229, "c": 9.894}, "sites": [["Sc", "2a", 0, 0, 0], ["Sc", "2b", 0.5, 0, 0.1633], ["Ir", "2a", 0, 0, 0.2853], ["Au", "2b", 0.5, 0, 0.8751], ["Ga", "4c", 0.1964, 0, 0.7079], ["Ga", "4c", 0.2929, 0, 0.4522]]}}, "notes_on_the_results": {"notes": ["The relaxed crystal is itself among the listed phases, one from OQMD.", "No lower state came from starting with parallel or opposed spins."]}, "run_times": {"relaxation_and_ground_state": ["The learned potential PET-MAD, first guess at the structure, which DFT may not use (8 atoms): 8 s on 4 vCPUs (AMD EPYC).", "r²SCAN single point, 8 runs (8 atoms): from 12 s (240 k-points, light settings) to 37 s (648 k-points) on 4 vCPUs (AMD EPYC), summing to 3.0 min.", "r²SCAN single point, 4 runs (16 atoms, spin-polarised, light settings): from 17 s (120 k-points) to 24 s (144 k-points) on 16 vCPUs (AMD EPYC), summing to 83 s.", "r²SCAN relaxation, 2 runs (8 atoms): 12 s (300 k-points, 5 steps) and 16 s (648 k-points, 4 steps) on 16 vCPUs (AMD EPYC).", "r²SCAN single point with band energies (8 atoms, 320 k-points, bands at 261 k-points): 16 s on 16 vCPUs (AMD EPYC).", "r²SCAN single point with density of states (8 atoms, 162 k-points, 1,296-point k-mesh for the density of states): 13 s on 16 vCPUs (AMD EPYC).", "r²SCAN+SOC single point with density of states (8 atoms, 162 k-points, 1,296-point k-mesh for the density of states): 34 s on 16 vCPUs (AMD EPYC).", "Together these used 59 vCPU-minutes."]}}